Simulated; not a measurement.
{"formula": "Y2Nb4In3C3", "space_group": "C2/c", "property": "orbital make-up of the electronic states", "method": {"name": "r²SCAN, with Löwdin's projections of the states", "program": "our DFT code", "known_error": "In our tests on 61 crystals, our DFT code and VASP agreed within 0.05 eV on a centre and 1 point on a share nine times in ten, but another choice of orbitals often changes a share by 10 to 60% of itself, and typically moves a centre by 0.1 eV, or by 0.3 for an early metal's d and 0.7 for a metal's p."}, "notes": ["Our DFT code projects the states on free atoms' orbitals, made orthogonal by Löwdin's method, and our own script averages over energy, so counts and shares are approximate.", "A shell's centre is the mean energy of the middle 80% of its filled states, over all its element's atoms, and its marks are the means around their 10% and 90% points. Its count includes its share of the bonds, so a formally empty shell has one too.", "Energies are from the Fermi level, and states are counted down to −17 eV. A shell may have gaps between its marks, so its centre is a mean and needn't be a level. Weight in a distant band can pull a mark far out, and the centre too.", "Densities of states are of both spins, and are converged to about 5%, except beside narrow peaks and in dips. Those at the Fermi level are averaged over about 0.1 eV, so beside a steep edge they take in its tail.", "The rest of the states lies in shells that aren't named, such as most elements' outer s, or in no orbital, as between the atoms. Most metals' empty p shells aren't projected on, so their neighbours' counts and shares take in part of that weight.", "The d shell of Y is wide enough to take in part of the neighbours' states, so its weight in the filled states and at the Fermi level can be too high.", "These states are calculated without spin–orbit coupling, which would split In 5p."], "structure": {"cell": {"a": 10.056, "b": 5.795, "c": 14.859, "beta": 103.41}, "sites": [["Y", "8f", 0.0408, 0.0784, 0.8918], ["Nb", "8f", 0.1086, 0.4027, 0.0725], ["Nb", "8f", 0.2322, 0.4242, 0.4275], ["In", "4e", 0, 0.4578, 0.25], ["In", "8f", 0.2304, 0.1444, 0.2531], ["C", "4c", 0.25, 0.25, 0], ["C", "8f", 0.0872, 0.2614, 0.5]], "relaxed_in": "r²SCAN", "starting_structure": "a calculated one from the Open Quantum Materials Database"}, "values": {"filled_shells": {"Y 4d": {"electrons_per_atom": 2.0, "centre_eV": null, "lower_mark_eV": null, "upper_mark_eV": -0.5}, "Nb 4d": {"electrons_per_atom": 4.0, "centre_eV": -2.93, "lower_mark_eV": null, "upper_mark_eV": -0.7}, "In 5s": {"electrons_per_atom": 1.0, "centre_eV": -6.31, "lower_mark_eV": -8.7, "upper_mark_eV": -2.8}, "In 5p": {"electrons_per_atom": 2.3, "centre_eV": -3.03, "lower_mark_eV": null, "upper_mark_eV": -1.0}, "C 2p": {"electrons_per_atom": 3.2, "centre_eV": -3.89, "lower_mark_eV": -5.0, "upper_mark_eV": -2.5}}, "states_at_the_fermi_level_per_eV_per_atom": 0.44, "mean_states_per_eV_per_atom_in_ranges_from_the_fermi_level": {"−1.5 to 0 eV": 0.43, "−0.3 to 0 eV": 0.36, "0 to 0.3 eV": 0.51, "0 to 1.5 eV": 0.5}, "shares_at_the_fermi_level_percent": {"Nb 4d": 56, "Y 4d": 22, "In 5p": 11, "C 2p": 5, "In 5s": 2, "the rest": 5}, "states_at_the_fermi_level_per_eV_per_atom_of_its_element": {"Y 4d": 0.58, "Nb 4d": 0.74, "In 5s": 0.042, "In 5p": 0.2, "C 2p": 0.08}}, "ground_state": {"method": "r²SCAN", "program": "our DFT code", "energy_above_hull_meV_per_atom": 48, "magnetic_order": "none"}, "notes_on_the_results": {"notes": ["Part of Y 4d lies far down, among the s bands, which pull its lower mark down to −8.0 eV, and can pull its centre too, which comes out at −2.64 eV, so neither is given as a value.", "Part of Nb 4d lies far down, among the s bands, which pull its lower mark down to −7.2 eV, so that isn't given as a value.", "Part of In 5p lies far down, among the s bands, which pull its lower mark down to −7.2 eV, so that isn't given as a value.", "Within 1.5 eV of the Fermi level the density of states, per eV and atom and averaged over about 0.1 eV, is highest (0.78) at the lower end of that range. Within 1.5 eV of the Fermi level it is lowest (0.25) at −0.30 eV."]}, "run_times": {"this_property": ["Our DFT code, r²SCAN single point with density of states (24 atoms, 7×7×7 k-mesh, 14×14×14 k-mesh for the density of states): 7.5 min on 16 vCPUs (Intel Xeon)."]}}